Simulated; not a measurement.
{"formula": "Sc6ZrS8", "space_group": "Fm-3m", "property": "relaxed structure and formation energy", "method": {"name": "r²SCAN", "program": "dft", "known_error": "On compounds other than oxides and halides in our tests, it missed measured formation enthalpies by 0.06 eV per atom and volumes by 1.6% on average. Its competing phases and elements may have used one too. Put on one zero, their energies agreed within 0.13 meV per atom in nine of ten, but about one magnetic run in fifty ended in another state."}, "notes": ["A learned potential took the relaxation's first steps, and DFT finished it. No distortion of lower symmetry was looked for, except any that an order of spins or orbitals brings, so the crystal may be unstable against one.", "The hull is built from a list of measured and predicted phases of these elements, in the same method. Most of those were relaxed by a learned potential and then loosely by DFT, which in a few left the potential's cell as it was.", "In our tests the cohesive energies of 22 transition metals missed by 0.4 eV per atom on average, and a compound carries its elements' errors in proportion.", "The states at the Fermi level are averaged over about 0.1 eV.", "A label such as S1 counts that element's sites, in the structure's order.", "The formation energy is relative to hcp Sc (ferromagnetic in r²SCAN, unlike the real metal; the moments lower that metal by about 40 meV per Sc atom), ω-Zr (lower in r²SCAN than its usual form) and orthorhombic S₈.", "Our list of phases has no other structure of this formula, so none was compared."], "values": {"formation_energy_eV_per_atom": -2.115, "energy_above_hull_meV_per_atom": 38, "cohesive_energy_eV_per_atom": 5.68, "band_gap_eV": 0.0, "states_at_fermi_level_per_eV_per_atom": 0.48, "unenhanced_sommerfeld_coefficient_mJ_per_K2_per_mol_of_atoms": 1.13, "density_g_per_cm3": 3.67, "volume_Å3_per_atom": 18.61, "magnetic_order": "none", "dimensions_of_bonding": 3, "is_polar": false, "nearest_neighbours_Å": {"Sc–S": 2.59, "Zr–S": 2.63}, "neighbours": {"Sc": "6 S at 2.59 Å [ScS₆ octahedron]", "Zr": "6 S at 2.63 Å [ZrS₆ octahedron]", "S1": "6 Sc at 2.59 Å", "S2": "4 Sc at 2.59 Å and 1 Zr at 2.63 Å"}, "shortest_distances_of_other_pairs_Å": {"Sc–Sc": 3.67, "Sc–Zr": 3.67}, "lowest_mixture_of_other_formulas": [{"formula": "Sc5S6", "space_group": "C2/m", "share_of_atoms": 0.733, "formation_energy_eV_per_atom": -2.213, "structure_is_from": "Alexandria"}, {"formula": "ScS", "space_group": "P6_3/mmc", "share_of_atoms": 0.133, "formation_energy_eV_per_atom": -2.123, "structure_is_by_analogy": true}, {"formula": "ZrS", "space_group": "P-6m2", "share_of_atoms": 0.133, "formation_energy_eV_per_atom": -1.859, "structure_is_by_analogy": true}], "energy_above_that_mixture_meV_per_atom": 38}, "structure": {"cell": {"a": 10.374}, "sites": [["Sc", "24d", 0, 0.25, 0.25], ["Zr", "4a", 0, 0, 0], ["S", "8c", 0.25, 0.25, 0.25], ["S", "24e", 0.2533, 0, 0]], "relaxed_in": "r²SCAN", "before_relaxation": {"source": "a calculated one from the Alexandria database", "space_group": "Fm-3m", "cell": {"a": 10.39}, "sites": [["Sc", "24d", 0, 0.25, 0.25], ["Zr", "4a", 0, 0, 0], ["S", "8c", 0.25, 0.25, 0.25], ["S", "24e", 0.2545, 0, 0]]}}, "notes_on_the_results": {"notes": ["Through its 6 S, Sc shares edges with 8 Sc and 2 Zr, and corners with 6 Sc (Sc–S–Sc 179 to 180°). Through its 6 S, Zr shares edges with 12 Sc.", "The relaxed crystal is itself among the listed phases, one from Alexandria.", "No lower state came from starting with parallel or opposed spins."]}, "run_times": {"relaxation_and_ground_state": ["The learned potential PET-MAD, first guess at the structure, which DFT may not use (15 atoms): 10 s on 4 vCPUs (AMD EPYC).", "r²SCAN single point, 7 runs (15 atoms): from 7 s (5×5×5 k-mesh, light settings) to 14 s (3×3×3 k-mesh, spin-polarised) on 4 vCPUs (AMD EPYC), summing to 70 s.", "r²SCAN single point, 2 runs (30 atoms, 64 k-points, spin-polarised, light settings): 18 to 23 s each on 16 vCPUs (AMD EPYC).", "r²SCAN relaxation (15 atoms, 5×5×5 k-mesh, 5 steps): 17 s on 4 vCPUs (AMD EPYC).", "r²SCAN single point with band energies (15 atoms, 6×6×6 k-mesh, bands at 47 k-points): 10 s on 16 vCPUs (AMD EPYC).", "Together these used 20 vCPU-minutes."]}}